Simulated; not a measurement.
{"formula": "Li2PaPuSe4", "space_group": "P2/m", "property": "plasma frequency and Fermi velocity", "method": {"name": "r²SCAN", "program": "The DFT code and BoltzTraP2 26.3.1", "known_error": "In our tests on 28 metals, its plasma frequencies missed the measured ones by 13% in the median and were mostly too high, most of all in the magnets Fe and FeSn, at 1.7 and 2.6 times the measured."}, "notes": ["BoltzTraP2 interpolated the bands from 780 irreducible k-points. The sums over the Fermi surface are at 300 K, without spin–orbit coupling. The plasma frequency is Drude's, unscreened. All electrons are taken to have one mean free path λ, which isn't calculated. Correlations that make electrons heavier are left out.", "In reality an actinide's 5f bands are much changed by spin–orbit coupling and by correlation, which are left out, so these figures are only a rough guide wherever those bands reach the Fermi level.", "These are the figures of the magnetic order that is given, and can change much with that order.", "The remaining notes are on the crystal's structure and ground state.", "Few compounds of Pa have been made, so a missing competing phase is likelier than usual.", "A partly filled 5f shell has several states in r²SCAN, and a calculation can end in one that is up to 0.1 eV per atom above the lowest, with another gap and another ranking of the magnetic orders.", "The ground state's moments on protactinium and plutonium are the spins alone, without the orbital moments that spin–orbit coupling brings. The real moments on protactinium and plutonium, and their order, may be quite different, or they may vanish.", "r²SCAN puts the filled 5f levels of protactinium and plutonium too high and the empty ones too low, which can close a gap, and then makes its magnetic order unreliable.", "r²SCAN can give a metal moments that are too large, or that the real one lacks, and can choose the wrong order."], "caution": "The crystal's structure or ground state is in some doubt; see the notes after the results.", "values": {"plasma_frequency_eV": 0.95, "rms_fermi_velocity_1e5_m_per_s": 1.56, "resistivity_times_mean_free_path_1e-16_ohm_m2": 90.3, "lowest_plasma_frequency_eV": 0.58, "highest_plasma_frequency_eV": 1.27, "resistivity_times_mean_free_path_along_best_axis_1e-16_ohm_m2": 48.0, "resistivity_times_mean_free_path_along_worst_axis_1e-16_ohm_m2": 218, "spin_polarisation_of_current_percent": 100}, "structure": {"cell": {"a": 6.993, "b": 4.102, "c": 7.138, "beta": 109.67}, "sites": [["Li", "1a", 0, 0, 0], ["Li", "1f", 0, 0.5, 0.5], ["Pa", "1e", 0.5, 0.5, 0], ["Pu", "1g", 0.5, 0, 0.5], ["Se", "2m", 0.2415, 0, 0.7525], ["Se", "2n", 0.2409, 0.5, 0.2405]], "relaxed_in": "r²SCAN", "starting_structure": "a calculated one from the Alexandria database"}, "ground_state": {"method": "r²SCAN", "program": "dft", "energy_above_hull_meV_per_atom": 26, "magnetic_order": "ferromagnetic", "kind_of_order_is_decided_in_this_method": false}, "notes_on_the_results": {"notes": ["The plasma frequency is 1.27 eV along b, 0.86 at 10° from the normal to the bc plane and 0.58 at 10° from c, with a root mean square of 0.95.", "The resistivity times λ is 48.0 × 10⁻¹⁶ Ω m² along b, 128 at 8° from the normal to the bc plane and 218 at 8° from c, with a harmonic mean of 90.3.", "The mean plasma frequency is 0.95 eV for the majority spin and 0.00 eV for the minority spin, which add in squares. In these sums the two spins have 0.34 and 0.00 states per eV and atom. With one relaxation time, the current's spin polarisation is 100%, in favour of the majority spin.", "The remaining notes are on the crystal's structure and ground state.", "The magnetic order is undecided, since the lowest states are too close to rank with confidence."]}, "run_times": {"this_property": ["r²SCAN single point with band energies, 5 runs (8 atoms, 504 k-points, spin-polarised): from 54 s (bands at 320 k-points) to 3.0 min (bands at 780 k-points) on 16 vCPUs, summing to 9.7 min.", "BoltzTraP2, band interpolation and Boltzmann transport, 3 runs (8 atoms): from 3 s (9 bands, 113 irreducible k-points) to 5 s (10 bands, 780 irreducible k-points) on 4 vCPUs (Intel Xeon), summing to 11 s.", "Together these used 2.6 vCPU-hours."]}}